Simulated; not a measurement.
{"formula": "Li4CoCrO6", "space_group": "C2", "property": "magnetic ordering temperature, exchange couplings and magnons", "method": {"name": "r²SCAN+U (U = 2.3 eV on Co and 1 eV on Cr) fit to collinear orders' energies, with a classical Monte Carlo", "program": "The DFT code and UppASD 6.0.2", "known_error": "On oxides and fluorides with a U it was mostly too low, and came within a quarter of the measured ordering temperature for 7 of 9 in our first test but only 1 of 11 in a second, where it gave 0.1 to 2 times the measured one, and it was far too high for a ferromagnetic iodide."}, "notes": ["These values belong to the calculated collinear order, which may well not be the real one, and another order would have others.", "The couplings are from the energies of collinear orders, with the relaxed crystal held. 25 runs were made, in cells of up to 24 atoms. The k-meshes have 90 to 192 points.", "The Curie–Weiss temperature is much rougher than an ordering temperature, and can have the wrong sign where couplings compete.", "A coupling's neighbours are the number of such pairs that an atom of its first site has, on average.", "With a U the couplings and magnons may still be too strong. Classical spins order too low, which can hide that in the temperature.", "The remaining notes are on the crystal's structure and ground state.", "In our tests on oxides, the gap in r²SCAN with a U missed measured ones by 0.5 eV on average, and was about as often too wide as too narrow.", "r²SCAN+U can choose the wrong magnetic order, or give one to a crystal that really has none."], "caution": "Some of these results are doubtful; see the notes after them.", "values": {"curie_temperature_K": 30, "mean_field_temperature_K": 53, "curie_weiss_temperature_K": 48, "model_keeps_the_order": true, "magnon_bandwidth_meV": 35, "spin_wave_stiffness_meV_Å2": 21, "exchange_stiffness_pJ_per_m": 0.26, "mean_spins_with_what_they_induce_μB": {"Co": 1.0, "Cr": 2.0}, "chief_couplings": [{"pair": "Co–Cr", "distance_Å": 2.8, "neighbours": 2, "J_meV": 3.2}, {"pair": "Co–Cr", "distance_Å": 2.89, "neighbours": 1, "J_meV": 4.39}, {"pair": "Co–Cr", "distance_Å": 5.53, "neighbours": 1, "J_meV": 0.55}, {"pair": "Co–Cr", "distance_Å": 6.39, "neighbours": 2, "J_meV": -0.02}, {"pair": "Cr–Cr", "distance_Å": 4.89, "neighbours": 4, "J_meV": 1.09}, {"pair": "Cr–Cr", "distance_Å": 4.95, "neighbours": 2, "J_meV": -0.35}, {"pair": "Cr–Cr", "distance_Å": 5.7, "neighbours": 2, "J_meV": 0.25}, {"pair": "Cr–Cr", "distance_Å": 6.36, "neighbours": 4, "J_meV": 0.03}, {"pair": "Co–Co", "distance_Å": 4.95, "neighbours": 2, "J_meV": 0.16}, {"pair": "Co–Co", "distance_Å": 5.01, "neighbours": 2, "J_meV": 0.3}, {"pair": "Co–Co", "distance_Å": 5.7, "neighbours": 2, "J_meV": -0.21}, {"pair": "Co–Co", "distance_Å": 6.36, "neighbours": 4, "J_meV": -0.02}]}, "structure": {"cell": {"a": 4.949, "b": 8.425, "c": 5.008, "beta": 110.14}, "sites": [["Li", "2a", 0, 0, 0], ["Li", "2a", 0, 0.3183, 0], ["Li", "2a", 0, 0.655, 0], ["Li", "2b", 0, 0.1637, 0.5], ["Co", "2b", 0, 0.4907, 0.5], ["Cr", "2b", 0, 0.8341, 0.5], ["O", "4c", 0.2177, 0.658, 0.7249], ["O", "4c", 0.2461, 0.3411, 0.7273], ["O", "4c", 0.2459, 0.4788, 0.2761]], "relaxed_in": "r²SCAN+U (U = 2.3 eV on Co and 1 eV on Cr)", "starting_structure": "a calculated one from the Open Quantum Materials Database"}, "ground_state": {"method": "r²SCAN+U", "program": "dft", "energy_above_hull_meV_per_atom": 61, "magnetic_order": "ferromagnetic", "kind_of_order_is_decided_in_this_method": false}, "notes_on_the_results": {"notes": ["They are fitted to E = −Σ J e·e over pairs of unit vectors, so a positive J favours parallel spins. There are 16 couplings, out to 6.4 Å, which take in those of longer bonds. Of the couplings, 4 are too small to tell from none, and taken as none. The fit has no separate term for one bond within that reach, at 5.73 Å, so its coupling is either missing or taken in by others. The fit misses the energies by 0.03 meV per spin, where those energies span 12 meV per spin.", "All of one atom's couplings add up to: Co +11.7, Cr +15.5 meV.", "In the model this order is stable against every small turn, so no spiral, canting or other order lies lower.", "The magnons are from linear spin-wave theory without anisotropy. Their stiffness is the geometric mean of three principal values that run from 4.3 to 69 meV Å².", "With the same couplings, quantum spins that all had one S would have mean-field and Curie–Weiss temperatures (S + 1)/S times as large as these classical ones. But the model's moments differ in size, and if the real spins do too, no such factor holds.", "The remaining notes are on the crystal's structure and ground state.", "The magnetic order is undecided, since the lowest states are too close to rank with confidence."]}, "run_times": {"this_property": ["r²SCAN+U single point, 2 runs (12 atoms, 192 k-points, spin-polarised): 27 to 32 s each on 4 vCPUs (Intel Xeon).", "r²SCAN+U single point, 23 runs (24 atoms, spin-polarised): from 18 s (108 k-points) to 70 s (100 k-points) on 16 vCPUs, summing to 11 min.", "UppASD, classical Heisenberg Monte Carlo temperature scan with the model's ground state and spin waves (2 spins and 17 couplings per cell, supercells of some thousands of spins): 14 s on 16 vCPUs (Intel Xeon).", "Together these used 3.0 vCPU-hours."]}}